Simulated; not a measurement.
{"formula": "CsRbLiI3", "space_group": "Cmcm", "property": "Bader charges", "method": {"name": "r²SCAN+rVV10, with Bader's analysis of the density", "program": "our DFT code", "known_error": "In our tests on over 100 crystals, our DFT code's and VASP's mean charges of an element differed by 0.01 e in the median, and by about 0.3 e at most, in perchlorates, where our DFT code's match a calculation with all the electrons."}, "notes": ["A Bader charge is not an oxidation state: in a salt it's usually smaller, and in an alloy it also counts how the atoms share the space.", "Our own script averages the atoms' charges, and gives any maximum of the density on a bond between two like atoms of a non-metal or metalloid to those atoms.", "The values leave out spin–orbit coupling.", "The remaining notes are on the crystal's structure and ground state.", "The gap of a halide in r²SCAN+rVV10 is typically 25 to 35% too narrow, by our tests.", "With spin–orbit coupling a gap in r²SCAN+rVV10 is usually too narrow, so it needn't be nearer the real one than the gap without."], "structure": {"cell": {"a": 4.593, "b": 25.768, "c": 8.443}, "sites": [["Cs", "4c", 0, 0.1739, 0.25], ["Rb", "4c", 0, 0.9951, 0.25], ["Li", "4c", 0, 0.3522, 0.25], ["I", "4c", 0, 0.7921, 0.25], ["I", "8f", 0, 0.4176, 0.5056]], "relaxed_in": "r²SCAN+rVV10", "starting_structure": "a calculated one, made by putting other elements into a structure from the Materials Project or the Crystallography Open Database and relaxing it with the learned potential PET-OMat"}, "values": {"mean_charges_e": {"Cs": 0.82, "Rb": 0.83, "Li": 0.89, "I": -0.85}, "mean_basin_volumes_Å3": {"Cs": 41.4, "Rb": 29.6, "Li": 4.1, "I": 57.7}}, "ground_state": {"method": "r²SCAN+rVV10", "program": "our DFT code", "energy_above_hull_meV_per_atom": 6, "magnetic_order": "none"}, "run_times": {"this_property": ["Our DFT code, r²SCAN+rVV10 single point with Bader charges (12 atoms, 135 k-points): 25 s on 16 vCPUs (Intel Xeon)."]}}